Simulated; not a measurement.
{"formula": "SiSe2", "space_group": "Ibam", "property": "surface energy and band edges", "of": {"face": "(1 1 0)", "termination": "Se, with Se at 1.27 Å and 2 Si at 1.72 Å beneath it as cut"}, "method": {"name": "r²SCAN+rVV10 on a slab, with HSE06 for the band edges that are marked so", "program": "dft", "known_error": "In our tests on ten faces, ionisation energies were on average 0.4 eV off in HSE06 and 0.8 in r²SCAN, and up to 1.1 and 1.7 too low (MgO), and seven faces' affinities 0.3 and 0.4 eV off on average, and up to 0.9 and 1.2; the surface energy is untested."}, "notes": ["Layers, chains or molecules can stay where the learned potential left them, with forces under the limit, so the outer atoms' moves are unsure.", "The cut breaks no bond between nearest neighbours.", "The slab is bare and stoichiometric. A learned potential (PET-OMat) chose its cut and starting positions, from which r²SCAN+rVV10 relaxed it, with its middle held. A reconstruction may have been missed.", "The remaining notes are on the crystal's structure and ground state.", "A real form can lie above another if it is made at high pressure or temperature. DFT can also misrank two forms, as r²SCAN puts rutile above anatase, and hcp Co above bcc.", "The gap in r²SCAN+rVV10 is typically 20 to 30% too narrow, by our tests."], "caution": "The crystal's structure or ground state is in some doubt; see the notes after the results.", "structure": {"cell": {"a": 5.998, "b": 9.571, "c": 5.849}, "sites": [["Si", "4a", 0, 0, 0.25], ["Se", "8j", 0.2146, 0.1244, 0]], "relaxed_in": "r²SCAN+rVV10", "starting_structure": "a measured one from the Crystallography Open Database", "slab": {"atoms": 24, "thickness_A": 20.3, "surface_cell": {"a": 5.85, "b": 6.36, "gamma": 62.6}}}, "values": {"surface_energy_J_per_m2": 0.12, "ionisation_energy_eV": 5.84, "electron_affinity_eV": 3.83, "ionisation_energy_hse06_eV": 6.2, "electron_affinity_hse06_eV": 3.57, "gap_at_face_eV": 2.01, "tensile_surface_stress_averaged_over_directions_N_per_m": -0.1, "outer_atoms_move_out_from_slab_middle_A": {"Se": 0.03}}, "ground_state": {"method": "r²SCAN+rVV10", "program": "dft", "energy_above_hull_meV_per_atom": 15, "magnetic_order": "none"}, "notes_on_the_results": {"notes": ["The remaining notes are on the crystal's structure and ground state.", "The crystal lies 15 meV per atom above another structure of this formula, one built by analogy with a form of SiS₂, in space group P2_1/c, whose strongest bonds, judged by their lengths, form layers."]}, "run_times": {"this_property": ["The learned potential PET-OMat, first guess at the structure, which DFT may not use (6 atoms): 8 s on 4 vCPUs (Intel Xeon).", "The learned potential PET-OMat, screening and relaxations of candidate slabs, 3 runs (at most 128 atoms): from 30 s (1 face) to 2.4 min (14 faces) on 16 vCPUs (AMD EPYC), summing to 3.5 min.", "r²SCAN+rVV10 relaxation in a fixed cell, 6 runs (cell with vacuum): from 38 s (30 atoms, 9 k-points, 2 steps) to 66 s (30 atoms, 6 k-points, 4 steps) on 16 vCPUs, summing to 5.2 min.", "r²SCAN+rVV10 single point, 8 runs: from 6 s (6 atoms, 80 k-points) to 74 s (18 atoms, 16 k-points, cell with vacuum) on 4 vCPUs, summing to 3.9 min.", "r²SCAN+rVV10 single point, 4 runs (cell with vacuum): from 17 s (30 atoms, 16 k-points) to 33 s (42 atoms, 12 k-points) on 16 vCPUs, summing to 99 s.", "r²SCAN+rVV10 single point with band energies, 3 runs (cell with vacuum): from 64 s (24 atoms, 16 k-points, bands at 26 k-points) to 89 s (42 atoms, 12 k-points, bands at 18 k-points) on 16 vCPUs, summing to 3.8 min.", "r²SCAN+rVV10 single point with band energies, 2 runs (6 atoms, bands at 1 k-point): 10 s (48 k-points) and 11 s (4×4×4 k-mesh) on 4 vCPUs (Intel Xeon).", "HSE06 single point with band energies (6 atoms, 4×4×4 k-mesh, bands at 2 k-points): 26 s on 16 vCPUs (AMD EPYC).", "HSE06 single point, 3 runs (cell with vacuum): from 1.7 min (18 atoms, 9 k-points) to 7.0 min (30 atoms, 6 k-points) on 16 vCPUs (AMD EPYC), summing to 11 min.", "Together these used 7.0 vCPU-hours.", "These runs were for 3 cuts of its faces together."]}}